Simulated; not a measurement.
{"formula": "CsYZnCl6", "space_group": "P312", "property": "band gap", "method": {"name": "HSE06, without phonons or spin–orbit coupling, but for the values that name the coupling", "program": "dft"}, "values": {"band_gap_eV": 5.85, "gap_type": "direct", "valence_top_at": "Γ", "conduction_bottom_at": "Γ", "least_direct_gap_eV": 5.85, "band_gap_with_spin_orbit_eV": 5.82}, "structure": {"cell": {"a": 6.613, "c": 7.718}, "sites": [["Cs", "1a", 0, 0, 0], ["Y", "1d", "1/3", "2/3", 0.5], ["Zn", "1f", "2/3", "1/3", 0.5], ["Cl", "6l", 0.3792, 0.0192, 0.311]], "relaxed_in": "r²SCAN+rVV10", "starting_structure": "a calculated one from the Alexandria database"}, "ground_state": {"method": "r²SCAN+rVV10", "program": "dft", "energy_above_hull_meV_per_atom": 60, "band_gap_eV": 4.93, "magnetic_order": "none"}, "notes_on_the_results": {"notes": ["The gap with spin–orbit coupling is HSE06's, less the 0.03 eV that the coupling takes from the gap in r²SCAN on this structure."], "on_the_method": {"known_error": "In our tests on ten ionic halides to which it gave 4 to 6 eV, HSE06 was 1.1 to 2.6 eV narrower than the measured band gap."}}, "run_times": {"this_property": ["HSE06 single point with band energies (9 atoms, 3×3×3 k-mesh, bands at 6 k-points): 42 s on 16 vCPUs (Intel Xeon).", "r²SCAN single point, 2 runs (9 atoms): 10 s (48 k-points) and 17 s (150 k-points) on 4 vCPUs (Intel Xeon).", "r²SCAN single point with band energies, 2 runs (9 atoms, 48 k-points): 10 s (bands at 3 k-points) and 25 s (bands at 33 k-points) on 4 vCPUs (Intel Xeon).", "r²SCAN+SOC single point with band energies (9 atoms, 48 k-points, with a search for the band edges over many further k-points): 38 s on 16 vCPUs (Intel Xeon).", "Together these used 25 vCPU-minutes.", "Of these, the runs added for a study of the band edges with spin–orbit coupling (methods run: r²SCAN, r²SCAN+SOC) used 14 vCPU-minutes.", "A calculation may also rest on runs that weren't added for it."]}}